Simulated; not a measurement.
{"formula": "Sc2Ni3Ge5", "space_group": "Cmc2_1", "property": "plasma frequency and Fermi velocity", "method": {"name": "r²SCAN", "program": "The DFT code and BoltzTraP2 26.3.1", "known_error": "In our tests on 28 metals, its plasma frequencies missed the measured ones by 13% in the median and were mostly too high, most of all in the magnets Fe and FeSn, at 1.7 and 2.6 times the measured."}, "notes": ["BoltzTraP2 interpolated the bands from 2189 irreducible k-points. The sums over the Fermi surface are at 300 K, without spin–orbit coupling. The plasma frequency is Drude's, unscreened. All electrons are taken to have one mean free path λ, which isn't calculated. Correlations that make electrons heavier are left out."], "structure": {"cell": {"a": 3.975, "b": 23.248, "c": 6.544}, "sites": [["Sc", "4a", 0, 0.023, 0], ["Sc", "4a", 0, 0.3272, 0.0081], ["Ni", "4a", 0, 0.1048, 0.2655], ["Ni", "4a", 0, 0.2788, 0.4738], ["Ni", "4a", 0, 0.4472, 0.2225], ["Ge", "4a", 0, 0.0957, 0.632], ["Ge", "4a", 0, 0.2029, 0.1958], ["Ge", "4a", 0, 0.2139, 0.7731], ["Ge", "4a", 0, 0.3828, 0.5176], ["Ge", "4a", 0, 0.4533, 0.8373]], "relaxed_in": "r²SCAN", "starting_structure": "a calculated one from the Alexandria database"}, "values": {"plasma_frequency_eV": 2.17, "rms_fermi_velocity_1e5_m_per_s": 2.83, "resistivity_times_mean_free_path_1e-16_ohm_m2": 33.9, "lowest_plasma_frequency_eV": 1.45, "highest_plasma_frequency_eV": 2.46, "resistivity_times_mean_free_path_along_best_axis_1e-16_ohm_m2": 23.9, "resistivity_times_mean_free_path_along_worst_axis_1e-16_ohm_m2": 76.8}, "ground_state": {"method": "r²SCAN", "program": "dft", "energy_above_hull_meV_per_atom": 55, "magnetic_order": "none"}, "notes_on_the_results": {"notes": ["The plasma frequency is 2.46 eV along c, 2.43 along a and 1.45 along b, with a root mean square of 2.17. On their own k-mesh, these sums have 0.34 states per eV and atom at the Fermi level.", "The resistivity times λ is 23.9 × 10⁻¹⁶ Ω m² along c, 29.7 along a and 76.8 along b, with a harmonic mean of 33.9."]}, "run_times": {"this_property": ["r²SCAN single point with band energies, 12 runs (20 atoms, 144 k-points): from 23 s (bands at 62 k-points) to 4.8 min (bands at 730 k-points) on 16 vCPUs, summing to 29 min.", "BoltzTraP2, band interpolation and Boltzmann transport, 5 runs (20 atoms, 11 bands): from 3 s (159 irreducible k-points) to 26 s (2,189 irreducible k-points) on 4 vCPUs (AMD EPYC), summing to 44 s.", "Together these used 7.8 vCPU-hours."]}}